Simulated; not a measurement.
{"formula": "Mg2NbIr3", "space_group": "Cmmm", "property": "optical response and colour of a metal", "method": {"name": "r²SCAN", "program": "dft", "known_error": "In our tests on 21 metals, its reflectance near 633 nm missed the measured one by 4 percentage points in the median, but by 19 to 28 in copper, TiN and AuAl₂, and in an earlier test by 38 in VN."}, "notes": ["The spectrum is that of independent particles, without local fields or spin–orbit coupling. The free electrons' damping isn't calculated, but taken as 0.1 eV. The transitions between bands are smeared by 0.1 eV, and their lifetimes, which would smooth peaks and dips, are left out.", "A reflectance is a flat surface's at normal incidence, and the colour is that of its mirror reflection in daylight. They and ε are means over polarisations. The film is free-standing and has that mean ε, and the sunlight is AM1.5G. The sphere is far smaller than the wavelength, and a value for a range is a mean over photon energy. The dip is the lowest clear local minimum from 390 to 750 nm, and its place is only rough.", "The lowest plasmon is taken as the first energy at which ε₁ rises through zero with an ε₂ under 2, or under 5 if that zero is sharp. The strongest peak of energy loss can lie far higher. Over 8 eV ε₁ often grazes zero, so the plasmon can be many eV wide, and another zero could have counted. Its energy hasn't been tested against measurement."], "values": {"unscreened_plasma_energy_of_free_electrons_eV": 2.6, "least_unscreened_plasma_energy_over_polarisations_eV": 1.69, "polarisation_of_plasmon_and_onset": "along a", "lowest_plasmon_eV": 18.26, "interband_onset_eV": null, "reflectance_percent": {"450 nm": 51, "550 nm": 49, "633 nm": 50, "650 nm": 50}, "permittivity_at_633_nm": {"ε1": 7.6, "ε2": 20}, "dip_in_reflectance": {"wavelength_nm": 530, "reflectance_percent": 49}, "interband_ε2": {"0.5 eV": 62, "0.75 eV": 42, "1 eV": 38, "1.25 eV": 32, "1.5 eV": 27, "2 eV": 20, "3 eV": 22, "5 eV": 12}, "colour_CIELAB": {"L*": 76, "a*": 1, "b*": -1, "C*": 2}, "sunlight_absorbed_by_an_opaque_piece_percent": 45, "daylight_through_a_10_nm_film_percent": 21, "width_of_hyperbolic_range_eV": 0.0, "absorption_of_a_small_sphere_in_water_um2_per_um3": {"400 to 700 nm": 10, "700 to 1350 nm": 4.5}, "mean_interband_ε2_from_800_to_2500_nm": 38}, "structure": {"cell": {"a": 4.438, "b": 13.311, "c": 6.204}, "sites": [["Mg", "2a", 0, 0, 0], ["Mg", "2d", 0, 0, 0.5], ["Mg", "4i", 0, 0.3329, 0], ["Nb", "4j", 0, 0.3395, 0.5], ["Ir", "4l", 0, 0.5, 0.2504], ["Ir", "8n", 0, 0.1695, 0.2575]], "relaxed_in": "r²SCAN", "starting_structure": "a calculated one from the Alexandria database"}, "ground_state": {"method": "r²SCAN", "program": "dft", "energy_above_hull_meV_per_atom": 0, "magnetic_order": "none"}, "notes_on_the_results": {"notes": ["The free electrons' plasma energy is 2.60 eV (3.0 along a, 2.9 along b and 1.7 along c). The plasmon is given for light polarised along a, where the crystal conducts best. That polarisation's ε₁ first rises through zero at 0.81 eV, but with an ε₂ of 37 that is too damped to count as a plasmon. The lowest zero that is sharp, or has little loss, is the plasmon at 18.26 eV.", "For light polarised along a, the ε₂ of the transitions between bands is already over 1 at 0.3 eV, the lowest energy that is looked at, so no onset is given. A clear window, in which it stays under 1 just above the plasmon, is looked for only where the plasmon lies under 5 eV.", "The absorption of a small sphere of it in water has no strong, clear peak between 0.5 and 5 eV, but rises to 44 μm² per μm³ by 5 eV. The sphere's plasmon needs ε₁ near −3.5 and a small ε₂.", "From 0.3 eV, the lowest energy that is looked at, to 0.81 eV, ε₁ is negative for one polarisation and positive for another, and that is the widest of several such stretches. But to count as hyperbolic it has to be larger in size than ε₂ in both, and no such range is 0.05 eV wide. Within that stretch it comes nearest at 0.30 eV, where ε is −37 + 132i along a, −32 + 128i along b and 36 + 81i along c."]}, "run_times": {"this_property": ["r²SCAN single point with independent-particle optics (12 atoms, 320 k-points, 80-point k-mesh for the optics, 182 bands, k·p interpolation between the k-points): 2.6 min on 4 vCPUs (AMD EPYC)."]}}